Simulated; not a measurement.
{"film": "amorphous In–Ga oxide (In:Ga = 2:1)", "defect": "an oxygen vacancy", "method": "Plane-wave PAW DFT in VASP 6.6.1, with the potentials In_d, Ga_d_GW, Zn, O and H, at 450 eV, in a periodic amorphous cell of about 72 metal atoms, made self-consistent at the one k-point (¼, ¼, ¼). Each run begins with a rough one in PBEsol, which in a charged cell gives a BRMIX warning, as it starts from neutral atoms. Every run is a single point at a structure that r²SCAN relaxed in our DFT code, in a cell that a learned potential had quenched. A defect's structure is a minimum from a search about one site. It needn't be the lowest there, nor its charge the stable one. The cell has one defect for about 100 O, and a uniform background cancels any charge. Its O are matched to the perfect film's by the least movement, which also names any vacant site, and a distance from the defect is from the nearest of that site and its H. The O K edge is the absorption of X-rays by one O's 1s electron, in the dipole approximation, as the mean of three polarisations. The cell is made self-consistent, without spin, with a whole 1s electron or half of one taken from that O and from the cell, in the meta-GGA r²SCAN or LAK. With that density held, the empty levels are found at four special k-points. A line's energy is its level, plus the cost in total energy of the whole hole in the same functional, plus one constant for each method, which puts crystalline ZnO's highest peak at 537.6 eV, the median of seven published spectra, which span 1.1 eV. Lines are Gaussians, 1 eV wide at half height, and there are no vibrations or excitations of a second electron. Everything is for 528 to 548 eV. The edge is where the cross-section first reaches 0.25 Mb, the mean energy is weighted by it, and a peak is a maximum that stands out by 3% of the highest. An initial-state shift is the depth of r²SCAN's 1s level with no hole, less the mean in the perfect cell. For that, the levels of the half of the atoms that lie furthest from the defect are aligned with the perfect cell's. The O is the hydroxyl's, or at a vacancy the one within 4 Å whose level the vacancy changes most, up or down. It's compared with the O at the same site of the perfect film. A film's spectrum would be the mean over all its O. The initial-state shifts aren't corrected for the charged defect's periodic images or background. In, Ga and Zn count as bonded to O within 2.65, 2.35 and 2.5 Å, and to H within 2.45, 2.2 and 2.25, and H to O within 1.3.", "film's_making": "The film is modelled by 8 cubic, periodic and stoichiometric cells of 180 atoms, with no surface and no hydrogen of their own. A learned potential cooled each from a melt, at 10 K/ps from 1,900 to 700 K, at no pressure. r²SCAN relaxed the cells to zero pressure, though a cube keeps a shear stress of about 1 GPa, and aged them: it put a vacancy (neutral, and +2) or a proton at each O, or a hydride beside each metal atom, relaxed, undid that and relaxed again, and kept any form that was over 0.04 eV lower with no O–O or metal–metal bond. A wider search can still find lower ones. A sputtered or ALD film isn't made so, and its structure may differ.", "known_errors": "At three sites in r²SCAN with a whole hole, a 3×3×3 mesh in place of the four k-points changed the cross-section by 1% on average, and moved the edge and peaks by at most 0.1 eV, though a faint peak can come or go. No larger cell was tried, and no second code has repeated a spectrum.", "lab_check": "Six measured peaks of crystalline β-Ga₂O₃, In₂O₃ and Mg(OH)₂ were compared with our nearest ones. On the scale that we had fixed beforehand, from the highest peaks of ZnO and MgO, r²SCAN's with a whole hole were 1.0 eV off on average, or 30% of the peaks' spacing, which misses our bar of 15%. That matched different peaks of MgO, so after seeing the spectra we set the scale here on ZnO alone. On it the miss is 0.5 eV (15%) with a whole hole in either functional, which is no fresh test. Half a hole does as well on the oxides, but gives no separate first peak in the hydroxide. The heights weren't checked, and we found no measured spectrum of a film like these or of a defect.", "series": "O K edges: oxygen vacancies in amorphous In–Ga oxide (In:Ga = 2:1)", "cell": {"name": "cell 2, site 110", "atoms_with_no_defect": "In48 Ga24 O108", "side_Å": 13.15, "film's_density_g/cm³": 6.44}, "charge": "+2", "metals_about_the_vacant_site_in_the_perfect_film": "In2Ga", "atoms_within_4_Å_of_the_defect_or_described_below,_by_their_numbers_in_this_cell,_xyz_in_Å": "the vacant site: 0.00 0.00 0.00; O 126: 0.17 -2.04 0.08; In 36: -0.37 -1.00 1.96; In 26: 1.44 -1.15 -1.27; O 143: 1.96 1.08 -1.36; O 177: 0.10 -0.36 -2.67; O 125: -2.56 0.72 -0.63; Ga 67: 1.05 2.57 -0.78; O 102: -0.01 2.82 0.68; O 86: 0.32 1.03 2.76; O 153: -2.12 0.45 2.22; In 43: -1.95 -0.34 -2.44; Ga 65: -1.16 2.10 2.10; O 135: 1.71 -1.83 2.17; O 85: -2.04 -2.23 1.42; O 131: -2.50 -1.97 -1.29; In 17: -3.36 -0.88 0.51; O 114: 3.29 -1.28 -0.29; Ga 59: -1.36 -3.28 -0.11; O 171: 3.23 0.79 1.40; O 138: -0.01 2.86 -2.29; In 39: 1.10 1.25 -3.52; In 25: 2.19 2.02 2.62; Ga 56: 1.47 -3.47 1.34", "O": "atom 126", "is": "the most changed O within 4 Å", "neighbours_(and_how_many_O_each_metal_has)": "Ga at 1.97 Å (6 O), In at 2.06 Å (5 O), In at 2.22 Å (6 O), Ga at 2.30 Å (5 O)", "from_the_defect_Å": 2.05, "in_the_perfect_film": "Ga at 1.90 Å (6 O), Ga at 1.93 Å (5 O), In at 2.06 Å (6 O)", "moved_from_there_Å": 0.86, "initial-state_shift_in_r²SCAN_eV": 0.07, "of_which_the_change_from_the_perfect_film_eV": 0.81, "absorption_in_the_perfect_film": {"cross-section_in_Mb_at_every_0.5_eV_from_528_eV": {"r²SCAN, whole hole": "0.00 0.00 0.00 0.00 0.00 0.02 0.06 0.12 0.21 0.33 0.47 0.66 0.91 0.96 0.74 0.61 0.56 0.54 0.66 0.77 0.79 0.75 0.69 0.63 0.60 0.68 0.80 0.87 0.84 0.75 0.63 0.49 0.40 0.33 0.29 0.27 0.26 0.26 0.27 0.31 0.33", "r²SCAN, half a hole": "0.00 0.00 0.00 0.01 0.03 0.06 0.10 0.16 0.24 0.34 0.44 0.60 0.80 0.87 0.80 0.68 0.58 0.61 0.72 0.81 0.86 0.84 0.78 0.72 0.72 0.77 0.90 1.04 1.09 1.02 0.86 0.68 0.52 0.42 0.37 0.34 0.32 0.31 0.34 0.36 0.36", "LAK, whole hole": "0.00 0.00 0.00 0.00 0.01 0.02 0.06 0.12 0.21 0.33 0.46 0.64 0.88 0.93 0.72 0.60 0.54 0.53 0.65 0.74 0.76 0.73 0.66 0.61 0.57 0.63 0.75 0.82 0.79 0.74 0.64 0.50 0.40 0.33 0.29 0.27 0.26 0.26 0.27 0.30 0.32"}, "peaks_in_eV_(and_Mb)": {"r²SCAN, whole hole": "534.3 (0.99), 537.9 (0.79), 541.5 (0.87)", "r²SCAN, half a hole": "534.4 (0.87), 538.0 (0.86), 541.9 (1.09)", "LAK, whole hole": "534.3 (0.95), 538.0 (0.76), 541.5 (0.82)"}, "edge_eV": {"r²SCAN, whole hole": 532.18, "r²SCAN, half a hole": 532.05, "LAK, whole hole": 532.17}, "mean_energy_eV": {"r²SCAN, whole hole": 539.04, "r²SCAN, half a hole": 539.38, "LAK, whole hole": 539.05}}, "absorption_with_the_defect": {"cross-section_in_Mb_at_every_0.5_eV_from_528_eV": {"r²SCAN, whole hole": "0.00 0.00 0.00 0.00 0.01 0.06 0.16 0.31 0.46 0.65 0.73 0.72 0.82 0.93 0.84 0.68 0.60 0.52 0.50 0.54 0.61 0.63 0.62 0.60 0.62 0.66 0.68 0.72 0.71 0.59 0.45 0.37 0.36 0.35 0.35 0.35 0.34 0.30 0.29 0.30 0.30", "r²SCAN, half a hole": "0.00 0.00 0.00 0.01 0.03 0.09 0.21 0.36 0.55 0.67 0.68 0.75 0.87 0.97 0.94 0.83 0.70 0.61 0.61 0.67 0.72 0.71 0.68 0.71 0.77 0.78 0.78 0.87 0.90 0.75 0.57 0.50 0.46 0.44 0.44 0.43 0.39 0.37 0.37 0.35 0.33", "LAK, whole hole": "0.00 0.00 0.00 0.00 0.03 0.10 0.21 0.34 0.47 0.62 0.68 0.68 0.77 0.88 0.83 0.69 0.59 0.51 0.48 0.52 0.57 0.59 0.58 0.56 0.59 0.63 0.65 0.67 0.68 0.59 0.47 0.38 0.36 0.36 0.36 0.35 0.33 0.29 0.28 0.29 0.29"}, "peaks_in_eV_(and_Mb)": {"r²SCAN, whole hole": "534.5 (0.93), 538.5 (0.63), 541.7 (0.73)", "r²SCAN, half a hole": "534.6 (0.98), 538.2 (0.72), 541.8 (0.91)", "LAK, whole hole": "534.6 (0.89), 538.5 (0.59), 541.8 (0.69)"}, "edge_eV": {"r²SCAN, whole hole": 531.32, "r²SCAN, half a hole": 531.14, "LAK, whole hole": 531.15}, "mean_energy_eV": {"r²SCAN, whole hole": 538.57, "r²SCAN, half a hole": 538.77, "LAK, whole hole": 538.54}}, "change_from_the_perfect_film_eV": {"edge": {"r²SCAN, whole hole": -0.86, "r²SCAN, half a hole": -0.91, "LAK, whole hole": -1.02}, "mean energy": {"r²SCAN, whole hole": -0.47, "r²SCAN, half a hole": -0.61, "LAK, whole hole": -0.51}}, "run_times": ["r²SCAN ground state, with core levels and field gradients, in VASP, 2 runs (179 to 180 atoms): 514 to 943 s each on 16 vCPUs (AMD EPYC, Intel Xeon).", "r²SCAN single point with a core hole, and its absorption at that density, in VASP, 2 runs (179 to 180 atoms): 2,684 to 3,561 s each on 16 vCPUs (AMD EPYC, Intel Xeon).", "r²SCAN single point with half a core hole, and its absorption at that density, in VASP, 2 runs (179 to 180 atoms): 2,528 to 2,534 s each on 16 vCPUs (Intel Xeon).", "LAK single point with a core hole, and its absorption at that density, in VASP, 2 runs (179 to 180 atoms): 2,502 to 2,832 s each on 16 vCPUs (AMD EPYC, Intel Xeon).", "LAK ground state, with core levels and field gradients, in VASP, 2 runs (179 to 180 atoms): 710 to 890 s each on 16 vCPUs (Intel Xeon)."]}